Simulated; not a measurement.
{"formula": "PrPt2", "space_group": "Fd-3m", "property": "relaxed structure and ground state", "method": {"name": "PBE0", "program": "our DFT code", "in_general": "The crystal is relaxed with density functional theory in our DFT code, a plane-wave PAW code, using PBE0, a hybrid functional with a quarter of exact exchange, with spin. DFT starts from a learned potential's guess (PET-MAD or PET-OMat) where that lies near the starting structure, and from the starting structure too where the guess goes far. A few collinear magnetic orders are tried wherever a moment survives, and the relaxation keeps the starting symmetry unless such an order lowers it. All this is at 0 K, for perfectly ordered crystals, without zero-point energy, spin–orbit coupling, a Hubbard U or long-range dispersion forces. Here r²SCAN relaxes each crystal first and searches its magnetic orders. PBE0 then relaxes it again on a coarser k-mesh, and its energy is corrected to the usual mesh by the change that r²SCAN shows between the two. In HSE06, where we tested it, that leaves an error of about 2 meV per atom in an insulator, and up to 20 in a metal. Where both functionals give a crystal no moments and a gap of over 0.15 eV, and r²SCAN shows that the coarser mesh displaces its structure, that is corrected in the same way.", "caveats": ["Holding 4f in the core can leave false steps in formation energy against La and Lu, which keep it in the valence. We haven't measured them in PBE0. A frozen 4f shell overstates the lanthanides' contraction. In our r²SCAN tests against measured cells, insulators' volumes were typically 2% too large with Pr or Nd and 1 to 2% too small with Dy to Tm, against 0.5% too large with Y, La or Lu.", "Our PAW files hold the 4f electrons of Pr in the core, as those of a trivalent ion, so its 4f moments and levels are left out unless a method treats that shell by name."]}, "notes": ["Pr is calculated as trivalent, with its 4f electrons held in the core, so their moment and levels are left out. Its PAW file is pslibrary's, regenerated by Quantum ESPRESSO 7.5's atomic code with an added f projector that was set by agreement with VASP.", "Holding 4f in the core can leave false steps in formation energy against La and Lu, which keep it in the valence. We haven't measured them in PBE0. A frozen 4f shell overstates the lanthanides' contraction. In our r²SCAN tests against measured cells, insulators' volumes were typically 2% too large with Pr or Nd and 1 to 2% too small with Dy to Tm, against 0.5% too large with Y, La or Lu.", "PBE0 began from r²SCAN's result, and ran on a coarser k-mesh. Its energy is corrected to the usual mesh by the change that r²SCAN shows between the two, which in a metal leaves it uncertain by 5 to 20 meV per atom."], "values": {"volume_Å3_per_atom": 19.56, "density_g_per_cm3": 15.03, "formation_energy_eV_per_atom": -1.169, "band_gap_eV": 0.0, "magnetic_order_without_4f_moments": "none"}, "structure": {"origin_choice": 2, "cell": {"a": 7.772}, "sites": [["Pr", "8a", 0.125, 0.125, 0.125], ["Pt", "16d", 0.5, 0.5, 0.5]], "relaxed_in": "PBE0", "starting_structure": "a measured one from the Crystallography Open Database", "before_relaxation": {"space_group": "Fd-3m", "origin_choice": 2, "cell": {"a": 7.709}, "sites": [["Pr", "8a", 0.125, 0.125, 0.125], ["Pt", "16d", 0.5, 0.5, 0.5]]}}, "measured": ["Measured at an unlisted temperature: a = 7.709 Å (Cryst. Electr. Field Eff. f-Electron Magn., Proc. 4th Int. Conf. 1981, 13, 1982; COD 1538203). The relaxed volume is 2.5% larger."], "notes_on_the_results": {"notes": ["Relaxed PrPt₂: space group Fd-3m, 6 atoms in the primitive cell, 19.56 Å³ per atom, 15.03 g/cm³", "Neighbours: Pr has 12 Pt at 3.22 Å and 4 Pr at 3.37 Å. Pt has 6 Pt at 2.75 Å and 6 Pr at 3.22 Å [icosahedron].", "Formation energy: −1.169 eV per atom, from double hcp Pr (space group P6_3/mmc; another order or stacking of that metal may lie slightly lower) and fcc Pt (space group Fm-3m, ferromagnetic in the lowest state that our search found in PBE0, unlike the real metal).", "Magnetism: no moments. Pr's 4f moment is left out, since its 4f electrons are held in the core. No lower state with moments came from a search in r²SCAN, or from a start with high spins in PBE0.", "r²SCAN had relaxed the crystal to 19.69 Å³ per atom.", "Band gap (PBE0): none, so it is a metal."]}, "run_times": {"this_calculation": ["The learned potential PET-OMat, first guess at the structure, which DFT may not use (6 atoms): 7 s on 4 vCPUs (Intel Xeon).", "Our DFT code, r²SCAN single point, 7 runs (6 atoms): from 3 s (7×7×7 k-mesh, light settings) to 5 s (7×7×7 k-mesh, spin-polarised, light settings) on 4 vCPUs (AMD EPYC), summing to 27 s.", "Our DFT code, r²SCAN relaxation (6 atoms, 7×7×7 k-mesh, 3 steps): 6 s on 4 vCPUs (AMD EPYC).", "Our DFT code, PBE0 single point, 3 runs (6 atoms, 5×5×5 k-mesh): from 28 s to 76 s (spin-polarised) on 16 vCPUs, summing to 2.3 min.", "Our DFT code, PBE0 relaxation (6 atoms, 5×5×5 k-mesh, 4 steps): 52 s on 16 vCPUs (AMD EPYC).", "Together these used 53 vCPU-minutes."]}}